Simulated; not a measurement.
{"formula": "AuSn2", "space_group": "R-3m", "property": "optical response and colour of a metal", "method": {"name": "r²SCAN", "program": "dft", "known_error": "In our tests on 21 metals, its reflectance near 633 nm missed the measured one by 4 percentage points in the median, but by 19 to 28 in copper, TiN and AuAl₂, and in an earlier test by 38 in VN."}, "notes": ["The spectrum is that of independent particles, without local fields or spin–orbit coupling. The free electrons' damping isn't calculated, but taken as 0.1 eV. The transitions between bands are smeared by 0.1 eV, and their lifetimes, which would smooth peaks and dips, are left out.", "A reflectance is a flat surface's at normal incidence, and the colour is that of its mirror reflection in daylight. They and ε are means over polarisations. The film is free-standing and has that mean ε, and the sunlight is AM1.5G. The sphere is far smaller than the wavelength, and a value for a range is a mean over photon energy. The dip is the lowest clear local minimum from 390 to 750 nm, and its place is only rough.", "r²SCAN puts the filled d bands of Au too high, so any transitions from them begin too low, in a true metal by some tenths of an eV.", "The lowest plasmon is taken as the first energy at which ε₁ rises through zero with an ε₂ under 2, or under 5 if that zero is sharp. The strongest peak of energy loss can lie far higher. Over 8 eV ε₁ often grazes zero, so the plasmon can be many eV wide, and another zero could have counted. Its energy hasn't been tested against measurement.", "The remaining notes are on the crystal's structure and ground state.", "r²SCAN puts grey tin, the reference for Sn, about 0.1 eV per atom too far below white tin, the metal (against the real difference in Mehl et al., arXiv:2010.07168). So a metal's formation energy can be about 0.1 eV too high for each Sn atom, as our fit to measured intermetallics also finds, with a wide scatter. That changes its energy above the hull only where elemental Sn is a competing phase."], "structure": {"cell": {"a": 4.963, "c": 10.596}, "sites": [["Au", "3a", 0, 0, 0], ["Sn", "6c", 0, 0, 0.2642]], "relaxed_in": "r²SCAN", "starting_structure": "a calculated one from the Alexandria database"}, "values": {"unscreened_plasma_energy_of_free_electrons_eV": 7.44, "least_unscreened_plasma_energy_over_polarisations_eV": 6.48, "polarisation_of_plasmon_and_onset": "across c", "lowest_plasmon_eV": 12.76, "interband_onset_eV": null, "reflectance_percent": {"450 nm": 64, "550 nm": 79, "633 nm": 81, "650 nm": 81}, "permittivity_at_633_nm": {"ε1": -28, "ε2": 22}, "dip_in_reflectance": {"wavelength_nm": 420, "reflectance_percent": 58}, "interband_ε2": {"0.5 eV": 76, "0.75 eV": 36, "1 eV": 32, "1.25 eV": 39, "1.5 eV": 41, "2 eV": 19, "3 eV": 12, "5 eV": 4.2}, "plasmonic_quality_−ε1/ε2_at_633_nm": 1.3, "colour_CIELAB": {"L*": 91, "a*": -3, "b*": 11, "C*": 11}, "sunlight_absorbed_by_an_opaque_piece_percent": 24, "daylight_through_a_10_nm_film_percent": 21, "width_of_hyperbolic_range_eV": 0.0, "absorption_of_a_small_sphere_in_water_um2_per_um3": {"400 to 700 nm": 14, "700 to 1350 nm": 3.0}, "mean_interband_ε2_from_800_to_2500_nm": 41}, "ground_state": {"method": "r²SCAN", "program": "dft", "energy_above_hull_meV_per_atom": 60, "magnetic_order": "none"}, "notes_on_the_results": {"notes": ["The free electrons' plasma energy is 7.44 eV (7.9 across c and 6.5 along c). The plasmon is given for light polarised across c, where the crystal conducts best. With the transitions between bands, the lowest plasmon lies at 12.76 eV, where that polarisation's ε₁ rises through zero and ε₂, with the free electrons' part, is 0.60.", "Up to 8 eV, the mean ε₂ of the transitions between bands has local peaks of 43 at 1.4 eV and 12 at 3.1 eV. For light polarised across c, the ε₂ of the transitions between bands is already over 1 at 0.3 eV, the lowest energy that is looked at, so no onset is given. A clear window, in which it stays under 1 just above the plasmon, is looked for only where the plasmon lies under 5 eV.", "At 633 nm, depending on the polarisation, it reflects 84% across c and 75% along c, a contrast of 9 points.", "The absorption of a small sphere of it in water has no strong, clear peak between 0.5 and 5 eV, but rises to 125 μm² per μm³ by 5 eV. The sphere's plasmon needs ε₁ near −3.5 and a small ε₂.", "From 1.51 eV to 1.70 eV, ε₁ is negative for one polarisation and positive for another, and that is the widest of several such stretches. But to count as hyperbolic it has to be larger in size than ε₂ in both, and no such range is 0.05 eV wide. Within that stretch it comes nearest at 1.60 eV, where ε is −38 + 42i across c and 5.8 + 30i along c.", "The remaining notes are on the crystal's structure and ground state.", "Another structure of this formula, a measured one (COD 7209398) in space group Pbca, lies 51 meV per atom below the crystal."]}, "run_times": {"this_property": ["r²SCAN single point with independent-particle optics (3 atoms, 784 k-points, 47 bands, k·p interpolation between the k-points): 41 s on 4 vCPUs (Intel Xeon)."]}}